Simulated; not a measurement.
{"material": "amorphous As₄₄Te₃₇S₁₉", "family": "infrared chalcogenide glasses", "design": {"base": "As", "second": "Te", "second_percent": 37, "third": "S", "third_percent": 19, "fourth": null, "fourth_percent": 0}, "nominal_atomic_percent": {"As": 44.0, "S": 19.0, "Te": 37.0}, "method": "One cell of this glass, which learned potentials quenched from the melt and DFT then relaxed. One cell's values scatter about the glass's. The melts were cooled under a load, which was chosen to bring six trial glasses near their measured densities. So fast a quench leaves more disorder than a real glass has, and the composition may really crystallise or unmix. VASP then calculated the cells in r²SCAN+rVV10 at one k-point, without spin. A cell counts as relaxed if no force is over 0.15 eV/Å. A learned potential proposes how the ions follow a strain or a field, and directions in which it slides are pinned. That can leave one cell's modulus a fifth too high. The moduli are Voigt's averages, an upper bound. Neighbours are counted within 0.4 Å of the sum of their covalent radii but not across four-membered rings, and their means are over the atoms. The mean bond length averages each kind of bond's median. The formation energy is from the elements' crystals and molecules, whose runs had their own cutoff and k-meshes, with no correction. The electrons' responses are plain r²SCAN's. The spectrum is of independent electrons on a finer mesh, with the empty bands raised by HSE06's shift. Tauc's line is fitted where α is 100,000 to 400,000 per cm. The index is at 1550 nm, from that spectrum alone. The index leaves out the defects' absorption, below the Tauc gap or under 0.25 eV in r²SCAN. A nearly gapless cell's index can be a fifth from the others'.", "check_against_measurements": {"summary": "Against measurements on chalcogenide films and glasses, this method's mean error, and its root-mean-square error in a change, were: density 3% low and 4% (32 cases, and 1 with no value); Young's modulus 14% low and 20% (32 cases); index 7% high and 11% (18 cases); dielectric constant κ 4% high and 24% (8 cases, and 2 with no value); Tauc gap 22% low and 29% (27 cases). Over amorphous materials of all sorts, they were 1% high and 2% for 50 bond lengths, and 1% high and 13% for 53 coordination numbers. Between like materials the Tauc gap did no better than predicting no change. There were too few cases to judge dielectric constant κ. No formation energy or thermal conductivity was compared.", "properties": {"density": {"bar": "met", "least_change_taken_as_resolved": "10%"}, "Young's modulus": {"bar": "missed, with an error in a change of 20%, against a bar of 13% and 44% for predicting no change", "least_change_taken_as_resolved": "22%"}, "refractive index": {"bar": "missed, with an error in a change of 11%, against a bar of 3.5% and 22% for predicting no change", "least_change_taken_as_resolved": "13%"}, "mean bond length": {"bar": "missed, with an error in a change of 2.7% among films, against a bar of 2% and 22% for predicting no change", "least_change_taken_as_resolved": "4%"}, "mean coordination number": {"bar": "missed, with an error in a change of 13% (15% among films), against a bar of 10% and 69% for predicting no change", "least_change_taken_as_resolved": "17%"}}, "failed": {"Tauc gap, between like materials": "an error in a change of 29%, against a bar of 9% and 24% for predicting no change"}}, "atoms_in_the_cell": {"As": 44, "S": 19, "Te": 37}, "density_g_per_cm3": 4.791, "youngs_modulus_gpa": 22.15, "mean_coordination": 2.48, "mean_bond_length_angstrom": 2.531, "formation_energy_ev_per_atom": 0.063, "bulk_modulus_gpa": 15.244, "shear_modulus_gpa": 8.805, "failures": [], "structure_from_the_learned_potential": {"cubic_cell_side_angstrom": 14.281, "positions_angstrom": {"As": [[1.389, 11.678, 10.878], [7.285, 0.168, 0.732], [10.856, 13.623, 0.692], [12.39, 10.395, 10.748], [13.204, 12.098, 2.671], [11.301, 5.289, 3.183], [1.69, 7.303, 0.555], [2.4, 2.075, 5.365], [9.52, 10.864, 8.878], [12.54, 6.485, 13.973], [8.862, 2.198, 7.416], [3.635, 7.519, 2.022], [6.71, 8.923, 2.16], [0.586, 5.892, 7.762], [4.289, 0.627, 10.347], [1.895, 11.468, 7.168], [6.813, 5.396, 8.078], [7.067, 10.943, 12.371], [12.039, 4.074, 14.001], [0.257, 10.149, 1.89], [0.024, 0.351, 0.699], [0.063, 5.893, 12.292], [5.698, 10.258, 9.421], [6.97, 2.964, 8.906], [7.03, 12.416, 2.326], [5.156, 5.913, 0.854], [3.37, 10.825, 2.721], [3.762, 8.504, 7.338], [7.201, 13.153, 11.1], [1.881, 9.297, 5.948], [11.678, 10.99, 4.278], [7.966, 7.022, 3.182], [9.918, 12.654, 3.884], [13.346, 3.675, 11.891], [2.364, 5.664, 13.075], [5.006, 10.942, 4.628], [0.62, 12.944, 4.269], [2.515, 13.168, 2.681], [10.958, 9.152, 2.777], [5.775, 0.676, 6.739], [9.605, 2.649, 1.735], [9.591, 5.14, 6.76], [0.245, 1.532, 8.436], [3.072, 7.405, 11.41]], "S": [[8.816, 6.431, 8.498], [9.983, 3.54, 3.81], [9.144, 0.243, 13.739], [4.003, 11.926, 6.417], [11.365, 1.17, 1.986], [7.494, 5.006, 5.933], [5.282, 13.89, 12.091], [8.301, 10.529, 1.941], [2.69, 10.8, 9.231], [13.751, 11.987, 9.746], [5.196, 2.724, 7.476], [6.468, 12.362, 9.106], [6.437, 5.446, 2.672], [7.734, 1.235, 5.743], [5.008, 10.512, 11.554], [1.491, 12.919, 0.6], [7.83, 1.45, 2.519], [11.331, 9.539, 8.918], [1.822, 0.619, 7.091]], "Te": [[2.932, 5.931, 3.984], [10.901, 10.101, 0.225], [8.198, 12.213, 5.835], [9.617, 0.256, 9.05], [8.52, 9.616, 6.649], [0.484, 1.262, 3.733], [13.578, 9.867, 13.757], [10.925, 6.91, 5.276], [5.247, 8.342, 5.173], [11.709, 13.518, 7.52], [0.086, 4.5, 5.398], [14.233, 7.466, 10.169], [4.988, 11.762, 0.832], [1.536, 3.576, 9.485], [10.869, 7.226, 12.075], [0.084, 4.022, 1.245], [1.319, 2.291, 13.688], [4.543, 0.725, 4.417], [13.36, 8.134, 3.094], [9.69, 6.306, 1.324], [2.754, 9.211, 13.379], [2.996, 3.673, 2.462], [6.435, 2.942, 13.081], [4.303, 3.183, 11.225], [12.739, 2.93, 6.968], [8.249, 4.868, 12.357], [3.212, 5.984, 7.826], [1.788, 0.085, 11.039], [9.796, 3.126, 10.777], [11.301, 0.322, 5.032], [6.595, 7.833, 13.957], [5.547, 6.642, 11.24], [14.033, 8.434, 7.092], [12.643, 13.936, 13.011], [11.734, 5.24, 10.191], [10.484, 12.02, 11.505], [8.023, 9.285, 10.463]]}}, "structure_relaxed_by_dft": {"cubic_cell_side_angstrom": 14.406, "positions_angstrom": {"As": [[1.562, 11.949, 10.674], [7.419, 0.118, 0.885], [11.06, 13.66, 0.832], [12.727, 10.678, 10.72], [13.275, 12.28, 2.682], [11.441, 5.327, 3.188], [1.741, 7.4, 0.509], [1.935, 2.107, 5.891], [9.678, 10.945, 9.072], [12.83, 6.544, 14.008], [8.543, 2.161, 7.258], [3.79, 7.59, 1.831], [6.761, 8.903, 2.065], [0.593, 6.092, 8.009], [4.463, 0.433, 10.622], [2.551, 11.919, 6.878], [6.797, 5.521, 7.924], [6.97, 10.65, 12.567], [12.102, 4.15, 13.852], [0.262, 10.324, 1.937], [0.166, 0.376, 0.78], [0.126, 6.225, 12.176], [6.008, 10.208, 9.389], [6.841, 3.15, 8.887], [7.024, 12.407, 2.353], [5.241, 5.838, 0.817], [3.399, 10.854, 2.821], [3.741, 8.614, 7.337], [7.295, 12.939, 11.473], [2.084, 9.673, 5.824], [11.801, 11.173, 4.357], [8.025, 7.026, 3.148], [10.01, 12.847, 4.064], [13.49, 4.028, 11.748], [2.229, 5.595, 13.275], [5.389, 10.806, 4.463], [0.562, 13.136, 4.301], [2.545, 13.241, 2.793], [11.025, 9.323, 2.854], [5.384, 0.667, 7.168], [9.788, 2.538, 1.864], [9.615, 5.11, 6.642], [14.23, 1.89, 8.911], [3.19, 7.138, 11.522]], "S": [[8.874, 6.384, 8.408], [10.166, 3.539, 3.891], [9.271, 0.1, 14.022], [4.814, 11.785, 6.437], [11.526, 1.081, 2.183], [7.498, 5.002, 5.814], [5.312, 13.666, 12.358], [8.343, 10.56, 1.896], [3.098, 11.445, 9.053], [14.021, 12.274, 9.606], [4.989, 2.852, 7.615], [6.738, 12.356, 9.347], [6.485, 5.444, 2.682], [7.229, 1.018, 5.873], [5.054, 10.276, 11.439], [1.552, 12.992, 0.679], [8.037, 1.343, 2.703], [11.559, 9.72, 8.997], [0.974, 0.636, 7.467]], "Te": [[2.895, 6.339, 3.966], [11.006, 10.245, 0.283], [8.223, 12.114, 5.853], [9.086, 0.427, 9.211], [8.715, 9.591, 6.801], [0.365, 1.427, 3.872], [13.672, 9.923, 13.954], [10.948, 6.953, 5.262], [5.324, 8.255, 5.245], [11.419, 13.81, 7.99], [14.204, 4.348, 5.508], [0.547, 8.433, 9.511], [4.989, 11.705, 0.85], [1.493, 3.921, 9.404], [11.116, 7.48, 12.226], [14.193, 3.966, 1.087], [1.464, 2.336, 13.973], [3.943, 0.483, 4.973], [13.451, 8.359, 3.176], [9.831, 6.361, 1.351], [2.746, 9.157, 13.219], [2.778, 3.709, 3.294], [6.804, 2.637, 13.025], [4.481, 2.954, 11.554], [12.51, 3.2, 7.338], [8.58, 4.409, 12.018], [3.155, 6.059, 7.51], [1.938, 0.142, 11.25], [10.285, 3.02, 10.16], [11.269, 0.372, 5.446], [6.641, 7.661, 13.965], [5.683, 6.391, 11.355], [14.215, 9.132, 6.943], [12.844, 14.108, 13.277], [11.873, 5.55, 10.253], [10.749, 12.287, 11.443], [8.223, 9.241, 10.612]]}}, "run_times": ["melt and quench on a learned NEP in LAMMPS, and an anneal on PET-MAD-S 1.6, 6 runs (100 atoms): 722 to 1,131 s each on 4 vCPUs (AMD EPYC, Intel Xeon).", "r²SCAN+rVV10 relaxation in VASP, 6 runs (100 atoms): 628 to 2,440 s each on 16 vCPUs (AMD EPYC, Intel Xeon).", "r²SCAN response to a field in VASP, with no result, 2 runs: 116 to 177 s each on 16 vCPUs (AMD EPYC).", "r²SCAN+rVV10 elastic constants in VASP, 6 runs (100 atoms): 1,129 to 1,614 s each on 16 vCPUs (AMD EPYC).", "HSE06 levels in VASP, 4 runs (100 atoms): 181 to 226 s each on 16 vCPUs (AMD EPYC, Intel Xeon).", "r²SCAN optical spectrum in VASP, 4 runs (100 atoms): 470 to 962 s each on 16 vCPUs (AMD EPYC, Intel Xeon).", "r²SCAN response to a field in VASP, 2 runs (100 atoms): 1,763 to 3,040 s each on 16 vCPUs (AMD EPYC, Intel Xeon).", "r²SCAN+rVV10 force constants in VASP, 2 runs (100 atoms): 729 to 810 s each on 16 vCPUs (AMD EPYC)."]}